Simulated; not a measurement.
{"formula": "Ca8Au2Al", "space_group": "C2/m", "property": "plasma frequency and Fermi velocity", "method": {"name": "r²SCAN", "program": "The DFT code and BoltzTraP2 26.3.1", "known_error": "In our tests on 28 metals, its plasma frequencies missed the measured ones by 13% in the median and were mostly too high, most of all in the magnets Fe and FeSn, at 1.7 and 2.6 times the measured."}, "notes": ["BoltzTraP2 interpolated the bands from 468 irreducible k-points. The sums over the Fermi surface are at 300 K, without spin–orbit coupling. The plasma frequency is Drude's, unscreened. All electrons are taken to have one mean free path λ, which isn't calculated. Correlations that make electrons heavier are left out."], "structure": {"cell": {"a": 9.325, "b": 13.665, "c": 5.694, "beta": 104.28}, "sites": [["Ca", "4g", 0, 0.2399, 0], ["Ca", "4i", 0.371, 0, 0.1894], ["Ca", "8j", 0.1932, 0.1299, 0.5836], ["Au", "4h", 0, 0.3174, 0.5], ["Al", "2a", 0, 0, 0]], "relaxed_in": "r²SCAN", "starting_structure": "a calculated one from the Alexandria database"}, "values": {"plasma_frequency_eV": 2.21, "rms_fermi_velocity_1e5_m_per_s": 3.2, "resistivity_times_mean_free_path_1e-16_ohm_m2": 34.5, "lowest_plasma_frequency_eV": 2.05, "highest_plasma_frequency_eV": 2.3, "resistivity_times_mean_free_path_along_best_axis_1e-16_ohm_m2": 32.4, "resistivity_times_mean_free_path_along_worst_axis_1e-16_ohm_m2": 37.9}, "ground_state": {"method": "r²SCAN", "program": "dft", "energy_above_hull_meV_per_atom": 62, "magnetic_order": "none"}, "notes_on_the_results": {"notes": ["The plasma frequency is 2.30 eV along b, 2.26 at 5° from a and 2.05 at 5° from the normal to the ab plane, with a root mean square of 2.21. On their own k-mesh, these sums have 0.58 states per eV and atom at the Fermi level.", "The resistivity times λ is 32.4 × 10⁻¹⁶ Ω m² at 5° from [10−1], 33.6 along b and 37.9 at 23° from the normal to the ab plane, with a harmonic mean of 34.5."]}, "run_times": {"this_property": ["r²SCAN single point with band energies, 5 runs (11 atoms, 144 k-points): from 13 s (bands at 69 k-points) to 23 s (bands at 320 k-points) on 16 vCPUs (AMD EPYC), summing to 97 s.", "BoltzTraP2, band interpolation and Boltzmann transport, 3 runs (11 atoms, 8 bands): from 2 s (69 irreducible k-points) to 2 s (468 irreducible k-points) on 4 vCPUs (AMD EPYC), summing to 6 s.", "Together these used 26 vCPU-minutes."]}}